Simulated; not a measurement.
{"formula": "TiGeF6", "space_group": "Fm-3m", "property": "infrared spectrum", "method": {"name": "r²SCAN+U (U = 1.4 eV on Ti), from the harmonic vibrations at Γ and the Born charges", "program": "dft", "known_error": "In our tests of r²SCAN on 200 measured infrared and Raman lines of 41 crystals, half of the frequencies were within 1.6% and nine in ten within 7%, soft ones worst, but no intensity was compared with a measurement."}, "notes": ["By symmetry, the optical modes are A1g + Eg + T2g, seen in Raman spectra alone; 3T1u, seen in infrared spectra alone; and T1g + T2u, seen in neither.", "Only a few kinds of bond are examined in naming a mode's motion, so it may also stretch others.", "The lines are at their harmonic, transverse frequencies, and a negative one is imaginary. Stability away from Γ wasn't calculated. Intensities are areas, averaged over directions and for a mole of the formula as it's written. A relative one has the largest as 100, and is null where symmetry forbids the line. Only the main shares of the kinetic energy are given.", "The remaining notes are on the crystal's structure and ground state.", "In our tests on five chlorides and bromides, the gap in r²SCAN with a U was up to 1.5 eV too narrow. We have tested no fluoride, whose gap may be several eV too narrow."], "values": {"infrared_active_lines": 3, "strongest_line_cm-1": null, "as_calculated_for_the_unstable_structure": {"strongest_line_cm-1": 453, "its_intensity_km_per_mol": 3878, "total_intensity_km_per_mol": 6855, "highest_polar_longitudinal_frequency_cm-1": 668, "lines": [{"frequency_cm-1": -54, "symmetry": "T1u", "relative_intensity": 73, "raman_active": false, "kinetic_energy": "Ge 62%, F 38%"}, {"frequency_cm-1": -36, "symmetry": "T1g", "relative_intensity": null, "raman_active": false, "kinetic_energy": "F 100%", "motion": "turns TiF₆ groups"}, {"frequency_cm-1": 125, "symmetry": "T2u", "relative_intensity": null, "raman_active": false, "kinetic_energy": "F 100%", "motion": "bends TiF₆ groups"}, {"frequency_cm-1": 233, "symmetry": "T1u", "relative_intensity": 4, "raman_active": false, "kinetic_energy": "F 86%", "motion": "bends TiF₆ groups"}, {"frequency_cm-1": 251, "symmetry": "T2g", "relative_intensity": null, "raman_active": true, "kinetic_energy": "F 100%", "motion": "bends TiF₆ groups"}, {"frequency_cm-1": 431, "symmetry": "Eg", "relative_intensity": null, "raman_active": true, "kinetic_energy": "F 100%", "motion": "stretches Ti–F antisymmetrically"}, {"frequency_cm-1": 453, "symmetry": "T1u", "relative_intensity": 100, "raman_active": false, "kinetic_energy": "Ti 65%, F 27%", "motion": "stretches Ti–F antisymmetrically"}, {"frequency_cm-1": 619, "symmetry": "A1g", "relative_intensity": null, "raman_active": true, "kinetic_energy": "F 100%", "motion": "stretches Ti–F symmetrically"}]}}, "structure": {"cell": {"a": 8.2}, "sites": [["Ti", "4a", 0, 0, 0], ["Ge", "4b", 0.5, 0.5, 0.5], ["F", "24e", 0.229, 0, 0]], "relaxed_in": "r²SCAN+U (U = 1.4 eV on Ti)", "starting_structure": "a calculated one from the Alexandria database"}, "ground_state": {"method": "r²SCAN+U", "program": "dft", "energy_above_hull_meV_per_atom": 61, "magnetic_order": "none"}, "notes_on_the_results": {"notes": ["No line or strength counts as a value, since the structure is unstable.", "The Born charges, as means over directions and each element's atoms, are 5.50 for Ti, 3.85 for Ge and −1.56 for F. A line's dipole needn't follow from the mean Born charges, since their principal values run from −3.72 to −0.48 for F.", "An imaginary frequency means that in r²SCAN+U the crystal would distort along that vibration. Moving the atoms along the vibration at 54i cm⁻¹ would lower the space group to I4mm, R3m or Imm2, or further, depending on how its components are combined."]}, "run_times": {"this_property": ["r²SCAN+U DFPT Γ-point phonons, permittivity and Born charges with their ground state (8 atoms, 4×4×4 k-mesh, 4×4×4 k-mesh for the field's response in a reduced basis, 8×8×8 k-mesh for the sum of the electric susceptibility): 2.4 min on 4 vCPUs (Intel Xeon Platinum 8375C)."]}}